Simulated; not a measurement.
{"formula": "BiSbTe2", "space_group": "P3m1", "property": "optical response and colour of a metal", "method": {"name": "r²SCAN+rVV10", "program": "dft", "known_error": "In our tests on 21 metals, its reflectance near 633 nm missed the measured one by 4 percentage points in the median, but by 19 to 28 in copper, TiN and AuAl₂, and in an earlier test by 38 in VN."}, "notes": ["The spectrum is that of independent particles, without local fields or spin–orbit coupling. The free electrons' damping isn't calculated, but taken as 0.1 eV. The transitions between bands are smeared by 0.1 eV, and their lifetimes, which would smooth peaks and dips, are left out.", "A reflectance is a flat surface's at normal incidence, and the colour is that of its mirror reflection in daylight. They and ε are means over polarisations. The film is free-standing and has that mean ε, and the sunlight is AM1.5G. The sphere is far smaller than the wavelength, and a value for a range is a mean over photon energy.", "Local fields would change ε most for light polarised perpendicular to its layers."], "caution": "Some of these results are doubtful; see the notes after them.", "values": {"unscreened_plasma_energy_of_free_electrons_eV": null, "polarisation_of_plasmon_and_onset": "none, as they are those of the mean ε", "lowest_plasmon_eV": null, "interband_onset_eV": null, "reflectance_percent": {"450 nm": 65, "550 nm": 64, "633 nm": 63, "650 nm": 62}, "permittivity_at_633_nm": {"ε1": 23, "ε2": 47}, "interband_ε2": {"0.5 eV": 5.7, "0.75 eV": 4.6, "1 eV": 8.0, "1.25 eV": 16, "1.5 eV": 22, "2 eV": 48, "3 eV": 22, "5 eV": 5.2}, "colour_CIELAB": {"L*": 84, "a*": -1, "b*": -1, "C*": 1}, "sunlight_absorbed_by_an_opaque_piece_percent": 42, "daylight_through_a_10_nm_film_percent": 8, "width_of_hyperbolic_range_eV": 0.0, "absorption_of_a_small_sphere_in_water_um2_per_um3": {"400 to 700 nm": 7.5, "700 to 1350 nm": 1.4}, "mean_interband_ε2_from_800_to_2500_nm": 11}, "structure": {"cell": {"a": 4.308, "c": 25.653}, "sites": [["Bi", "1a", 0, 0, 0], ["Bi", "1a", 0, 0, 0.2541], ["Bi", "1b", "1/3", "2/3", 0.5958], ["Sb", "1a", 0, 0, 0.4152], ["Sb", "1a", 0, 0, 0.8389], ["Sb", "1c", "2/3", "1/3", 0.6594], ["Te", "1b", "1/3", "2/3", 0.0686], ["Te", "1b", "1/3", "2/3", 0.3376], ["Te", "1b", "1/3", "2/3", 0.7734], ["Te", "1c", "2/3", "1/3", 0.1858], ["Te", "1c", "2/3", "1/3", 0.4812], ["Te", "1c", "2/3", "1/3", 0.9179]], "relaxed_in": "r²SCAN+rVV10", "starting_structure": "a calculated one from the Materials Project"}, "ground_state": {"method": "r²SCAN+rVV10", "program": "dft", "energy_above_hull_meV_per_atom": 51, "magnetic_order": "none"}, "notes_on_the_results": {"notes": ["In this method it is a semimetal, whose few free carriers depend on how the Fermi level is smeared. Their plasma energy comes out under 0.1 eV, which is too rough to count as a value, and the plasmon gets none either.", "Up to 8 eV, the mean ε₂ of the transitions between bands has a local peak of 48 at 2.0 eV. It is already over 1 at 0.3 eV, the lowest energy that is looked at, so no onset is given.", "At 633 nm, depending on the polarisation, it reflects 62% across c and 64% along c, a contrast of 3 points by the unrounded values.", "The absorption of a small sphere of it in water has no strong, clear peak between 0.5 and 5 eV, but rises to 101 μm² per μm³ by 5 eV. The sphere's plasmon needs ε₁ near −3.5 and a small ε₂.", "From 2.28 eV to 2.39 eV, ε₁ is negative for one polarisation and positive for another. But to count as hyperbolic it has to be larger in size than ε₂ in both, and no such range is 0.05 eV wide. Within that stretch it comes nearest at 2.35 eV, where ε is −2.7 + 35i across c and 5.4 + 57i along c.", "The remaining notes are on the crystal's structure and ground state.", "The ground state's bands, in r²SCAN+rVV10, touch or overlap only slightly, and that functional can close a real gap.", "Spin–orbit coupling takes the ground state's density of states at the Fermi level from 0.01 to 0.05 per eV per atom."]}, "run_times": {"this_property": ["r²SCAN+rVV10 single point with independent-particle optics (12 atoms, 144 k-points, 110 empty bands): 20 min on 4 vCPUs (AMD EPYC)."]}}